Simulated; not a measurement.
{"formula": "Na6HgF8", "space_group": "Fm-3m", "property": "band gap", "method": {"name": "HSE06, without phonons or spin–orbit coupling, but for the values that name the coupling", "program": "dft"}, "notes": ["The change that spin–orbit coupling makes to the gap is from HSE06 made self-consistent with it."], "structure": {"cell": {"a": 9.345}, "sites": [["Na", "24d", 0, 0.25, 0.25], ["Hg", "4a", 0, 0, 0], ["F", "8c", 0.25, 0.25, 0.25], ["F", "24e", 0.2437, 0, 0]], "relaxed_in": "r²SCAN", "starting_structure": "a calculated one, made by putting other elements into a structure from the Materials Project or the Crystallography Open Database and relaxing it with the learned potential PET-OMat"}, "values": {"band_gap_eV": 5.0, "gap_type": "direct", "valence_top_at": "Γ", "conduction_bottom_at": "Γ", "least_direct_gap_eV": 5.0, "band_gap_with_spin_orbit_eV": 4.91, "least_direct_gap_with_spin_orbit_eV": 4.91}, "ground_state": {"method": "r²SCAN", "program": "dft", "energy_above_hull_meV_per_atom": 35, "band_gap_eV": 3.66, "band_gap_with_spin_orbit_eV": 3.57, "magnetic_order": "none"}, "notes_on_the_results": {"notes": ["The valence bands are as high at X, to within 0.01 eV."], "on_the_method": {"known_error": "In our tests on ten ionic halides to which it gave 4 to 6 eV, HSE06 was 1.1 to 2.6 eV narrower than the measured band gap."}}, "run_times": {"this_property": ["HSE06 single point with band energies (15 atoms, 3×3×3 k-mesh, bands at 3 k-points): 9 s on 16 vCPUs (Intel Xeon).", "HSE06 single point (15 atoms, 16 k-points): 4 s on 16 vCPUs (AMD EPYC).", "HSE06+SOC single point (15 atoms, 16 k-points): 24 s on 16 vCPUs (Intel Xeon).", "Together these used 9.9 vCPU-minutes."]}}